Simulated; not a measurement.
{"material": "amorphous Be₀.₉Zr₀.₁O₁.₁ on GaN", "family": "amorphous insulators on GaN and silicon carbide", "design": {"channel": "GaN", "host": "Be", "guest": "Zr", "share": 0.1, "nitrogen": 0}, "what": "one cell of amorphous Be₀.₉Zr₀.₁O₁.₁", "formula": "Be60Zr7O74", "method": "Quenched from the melt with the learned potential PET-MAD, which also gave the vibrations, and relaxed with its cell in r²SCAN (our DFT code). The gap with vibrations is from one snapshot, so its difference from the gap at rest is noisy. A gap is at Γ. It passes over one filled level for every 20 anions, and up to as many empty ones that are spread over fewer than ten atoms. The optical permittivity is from r²SCAN in VASP.", "check_against_measurements": {"summary": "Barriers for holes were compared with 18 photoemission values from three groups, mostly of simple oxides on GaN. A change of insulator within one group's values was 0.63 eV off, against 1.03 eV for predicting no change, but among the metal oxides alone it was hardly better than predicting no change. Barriers for electrons failed the same check (1.6 eV off, no better than no change), and oxynitrides, the interface's own dipole and the other properties are unchecked.", "properties": {"barrier for holes": {"bar": "missed, with an error in a change of 0.63 eV, where 0.5 was allowed and predicting no change gives 1.03", "least_change_taken_as_resolved": "0.65 eV"}}, "failed": {"barrier for electrons": "an error in a change of 1.63 eV, against a bar of 0.50 and 1.60 for predicting no change"}}, "known_limit": "Against 12 measured cases on GaN and SiC, ten of this method's conduction edges were within about 0.8 eV, as often high as low. MgO's was about 3 eV too low, and that of an oxide of Al and Ti 1.5 eV too high. So a change in the barrier for electrons between insulators was no better than predicting none.", "caveats": ["By our own rule, a cell is partly crystallised if its cations' strongest Bragg peak is over half a perfect crystal's. Glassy ones have 0.15 to 0.4 of it, and some lie between.", "The hybrid's gaps of these glasses can miss those of real films by about 2 eV either way. Silica's is 9.9 eV against a measured 8.9 (Afanas'ev and Stesmans, 2000), and MgO's barriers on GaN are 2.3 eV for holes and 0.1 for electrons, against a measured 1.2 and 2.8 (Supardan and colleagues, 2019)."], "quench_ps": 15.6, "partly_crystallised": false, "density_g_cm3": 2.835, "optical_permittivity_zz": 2.833, "gap_ev": {"r2scan": 5.297, "hse06": 6.471, "dielectric_dependent_pbe0": 8.273, "dielectric_dependent_pbe0_with_vibrations": 8.049}, "cations": {"Be": {"anions_around": 3.533, "median_bond_angstrom": 1.601}, "Zr": {"anions_around": 6.143, "median_bond_angstrom": 2.11}}, "largest_force_left_ev_angstrom": 0.063, "structure_from_learned_potential": {"lattice_angstrom": [[11.167, 0.0, 0.0], [0.0, 11.167, 0.0], [0.0, 0.0, 11.167]], "sites_fractional": [["O", 0.46, 0.7894, 0.9988], ["O", 0.0562, 0.4534, 0.9419], ["O", 0.0514, 0.0274, 0.4709], ["O", 0.4306, 0.4307, 0.308], ["Be", 0.4162, 0.2925, 0.7618], ["Be", 0.9827, 0.7613, 0.0552], ["O", 0.7876, 0.0044, 0.7751], ["Be", 0.765, 0.6011, 0.4155], ["Be", 0.5364, 0.4996, 0.7644], ["O", 0.4638, 0.6026, 0.1507], ["O", 0.9461, 0.1251, 0.6797], ["Zr", 0.5601, 0.7436, 0.4174], ["O", 0.8694, 0.8046, 0.138], ["Be", 0.3114, 0.0241, 0.0453], ["O", 0.2931, 0.7531, 0.1854], ["O", 0.9934, 0.1024, 0.9206], ["O", 0.5915, 0.9783, 0.8713], ["O", 0.1066, 0.8382, 0.5496], ["Be", 0.893, 0.1252, 0.0205], ["Be", 0.0785, 0.3144, 0.4894], ["O", 0.6623, 0.0041, 0.2038], ["Be", 0.7228, 0.2486, 0.9561], ["Be", 0.7397, 0.5763, 0.2198], ["Zr", 0.8409, 0.9755, 0.2132], ["Be", 0.159, 0.538, 0.5009], ["O", 0.3056, 0.9669, 0.7044], ["Zr", 0.5928, 0.5177, 0.0445], ["Be", 0.5306, 0.2888, 0.9775], ["O", 0.7848, 0.0238, 0.0237], ["O", 0.071, 0.8574, 0.0011], ["O", 0.1356, 0.1386, 0.2841], ["Be", 0.1969, 0.2547, 0.7143], ["Be", 0.1803, 0.9462, 0.462], ["Be", 0.4197, 0.3556, 0.1934], ["Be", 0.8531, 0.7273, 0.8624], ["O", 0.649, 0.3756, 0.931], ["Be", 0.6653, 0.0691, 0.0829], ["O", 0.505, 0.0864, 0.3612], ["O", 0.6008, 0.1662, 0.0157], ["O", 0.4631, 0.878, 0.5488], ["Be", 0.5137, 0.1018, 0.9113], ["O", 0.953, 0.4107, 0.1644], ["O", 0.489, 0.8515, 0.2884], ["O", 0.1574, 0.6511, 0.3948], ["Be", 0.5114, 0.7846, 0.6578], ["O", 0.2535, 0.8741, 0.3628], ["Be", 0.6571, 0.4354, 0.5639], ["Be", 0.5956, 0.9379, 0.5574], ["O", 0.7554, 0.7193, 0.5005], ["O", 0.0414, 0.6063, 0.5723], ["Be", 0.8283, 0.1404, 0.756], ["Be", 0.7421, 0.9481, 0.9064], ["O", 0.6457, 0.8489, 0.6646], ["O", 0.2834, 0.5321, 0.5711], ["O", 0.5909, 0.0623, 0.6281], ["O", 0.1917, 0.7858, 0.785], ["O", 0.7247, 0.2198, 0.4676], ["Be", 0.1258, 0.1642, 0.9499], ["O", 0.9499, 0.6718, 0.9456], ["Be", 0.7001, 0.3585, 0.8011], ["O", 0.1477, 0.2289, 0.5785], ["Be", 0.1024, 0.1311, 0.147], ["O", 0.419, 0.4291, 0.7391], ["Be", 0.3876, 0.6083, 0.5234], ["O", 0.8684, 0.6103, 0.3028], ["Be", 0.2643, 0.7308, 0.3397], ["Be", 0.0539, 0.3886, 0.0639], ["Be", 0.285, 0.1852, 0.5516], ["Be", 0.98, 0.9067, 0.489], ["O", 0.4785, 0.3748, 0.0744], ["O", 0.3514, 0.9996, 0.1758], ["O", 0.9086, 0.8521, 0.3576], ["Be", 0.845, 0.1996, 0.4175], ["O", 0.5017, 0.6592, 0.5834], ["O", 0.1162, 0.2592, 0.0645], ["Zr", 0.8839, 0.5498, 0.6381], ["Be", 0.3493, 0.8778, 0.2509], ["Be", 0.3126, 0.8438, 0.7641], ["O", 0.0224, 0.9386, 0.7505], ["Be", 0.4737, 0.9026, 0.9095], ["Be", 0.7653, 0.7576, 0.0524], ["Be", 0.0611, 0.5878, 0.957], ["O", 0.1802, 0.0615, 0.0372], ["Be", 0.0206, 0.1208, 0.366], ["O", 0.5392, 0.5875, 0.8754], ["Be", 0.3617, 0.9655, 0.5788], ["O", 0.2849, 0.0494, 0.4958], ["Be", 0.7945, 0.8506, 0.4537], ["Zr", 0.563, 0.1865, 0.5008], ["Be", 0.9233, 0.7381, 0.2581], ["Be", 0.1107, 0.8555, 0.6955], ["Be", 0.7702, 0.7846, 0.6334], ["O", 0.4412, 0.7954, 0.7839], ["O", 0.7016, 0.6539, 0.1045], ["O", 0.1852, 0.3902, 0.7469], ["Be", 0.4788, 0.7085, 0.8874], ["Be", 0.5744, 0.9691, 0.3102], ["O", 0.1779, 0.6606, 0.9873], ["O", 0.7572, 0.2361, 0.8144], ["O", 0.9813, 0.0539, 0.1255], ["O", 0.6599, 0.4495, 0.7054], ["O", 0.3906, 0.6515, 0.3847], ["O", 0.4708, 0.2291, 0.8648], ["O", 0.3848, 0.0197, 0.9259], ["Be", 0.9007, 0.9726, 0.6898], ["Be", 0.3014, 0.0849, 0.7805], ["O", 0.8819, 0.1047, 0.3254], ["Be", 0.063, 0.4195, 0.8087], ["Be", 0.4146, 0.7242, 0.1126], ["Zr", 0.0468, 0.519, 0.2734], ["O", 0.7732, 0.4891, 0.5057], ["Be", 0.0944, 0.7111, 0.5031], ["Be", 0.437, 0.5628, 0.2795], ["O", 0.1023, 0.4312, 0.4279], ["O", 0.6456, 0.6114, 0.3324], ["Be", 0.1444, 0.7753, 0.915], ["O", 0.763, 0.8101, 0.9261], ["Be", 0.0251, 0.1445, 0.564], ["O", 0.1712, 0.1481, 0.8115], ["O", 0.0507, 0.6902, 0.1813], ["O", 0.8355, 0.6996, 0.7277], ["O", 0.5435, 0.3735, 0.5123], ["O", 0.8279, 0.2489, 0.0487], ["O", 0.8648, 0.8974, 0.5739], ["O", 0.1727, 0.4506, 0.1682], ["O", 0.6634, 0.9126, 0.4261], ["Be", 0.6488, 0.98, 0.7373], ["O", 0.9465, 0.4273, 0.7354], ["Be", 0.1786, 0.7085, 0.1176], ["Be", 0.0553, 0.9923, 0.0131], ["O", 0.3399, 0.2015, 0.6855], ["Be", 0.2923, 0.461, 0.6923], ["Zr", 0.3217, 0.1162, 0.3124], ["O", 0.324, 0.2555, 0.196], ["O", 0.3653, 0.2515, 0.4511], ["O", 0.7216, 0.4449, 0.1618], ["O", 0.9715, 0.236, 0.4609], ["Be", 0.2137, 0.3209, 0.147], ["Be", 0.8277, 0.3642, 0.1261], ["Be", 0.039, 0.0741, 0.7889], ["Be", 0.4313, 0.3725, 0.4304]]}, "structure_after_r2scan": {"lattice_angstrom": [[11.024, 0.047, 0.058], [0.047, 11.319, 0.023], [0.058, 0.023, 11.094]], "sites_fractional": [["O", 0.463, 0.7918, 0.9996], ["O", 0.0552, 0.4565, 0.9428], ["O", 0.0529, 0.0256, 0.4718], ["O", 0.4299, 0.4332, 0.3079], ["Be", 0.415, 0.2933, 0.7618], ["Be", 0.9827, 0.7624, 0.0559], ["O", 0.7873, 0.005, 0.7741], ["Be", 0.7641, 0.6017, 0.4143], ["Be", 0.5369, 0.501, 0.7634], ["O", 0.4646, 0.6042, 0.1511], ["O", 0.9465, 0.1245, 0.6785], ["Zr", 0.5598, 0.7446, 0.4189], ["O", 0.8674, 0.8042, 0.1394], ["Be", 0.3111, 0.0235, 0.0447], ["O", 0.2937, 0.7551, 0.1853], ["O", 0.9918, 0.1014, 0.9205], ["O", 0.5917, 0.9811, 0.8725], ["O", 0.1057, 0.8355, 0.5494], ["Be", 0.8918, 0.1252, 0.0224], ["Be", 0.0794, 0.3131, 0.4868], ["O", 0.661, 0.005, 0.2041], ["Be", 0.7225, 0.2492, 0.9573], ["Be", 0.7393, 0.5756, 0.218], ["Zr", 0.8402, 0.9732, 0.2152], ["Be", 0.1567, 0.5377, 0.5018], ["O", 0.3043, 0.9674, 0.7039], ["Zr", 0.5923, 0.5177, 0.0428], ["Be", 0.5283, 0.2913, 0.9777], ["O", 0.7844, 0.0255, 0.0232], ["O", 0.0724, 0.8579, 0.0022], ["O", 0.1364, 0.137, 0.2833], ["Be", 0.1974, 0.253, 0.7133], ["Be", 0.182, 0.9466, 0.4611], ["Be", 0.4163, 0.3607, 0.1926], ["Be", 0.8531, 0.7294, 0.8627], ["O", 0.6505, 0.3755, 0.9311], ["Be", 0.6651, 0.0725, 0.0846], ["O", 0.5072, 0.0847, 0.3637], ["O", 0.5985, 0.1686, 0.018], ["O", 0.4632, 0.8768, 0.5483], ["Be", 0.5137, 0.1045, 0.9123], ["O", 0.9514, 0.4101, 0.1667], ["O", 0.49, 0.852, 0.2884], ["O", 0.156, 0.6502, 0.3944], ["Be", 0.5117, 0.785, 0.6589], ["O", 0.253, 0.8725, 0.3637], ["Be", 0.6575, 0.4326, 0.5613], ["Be", 0.5961, 0.9369, 0.556], ["O", 0.7559, 0.7185, 0.5009], ["O", 0.0373, 0.6057, 0.573], ["Be", 0.8279, 0.1389, 0.7561], ["Be", 0.7421, 0.9498, 0.9073], ["O", 0.6458, 0.8495, 0.6652], ["O", 0.2818, 0.5331, 0.5727], ["O", 0.5894, 0.0593, 0.6268], ["O", 0.1916, 0.7846, 0.7831], ["O", 0.725, 0.2227, 0.4725], ["Be", 0.1239, 0.1635, 0.9491], ["O", 0.952, 0.6749, 0.9452], ["Be", 0.7042, 0.359, 0.8006], ["O", 0.1484, 0.228, 0.5773], ["Be", 0.1017, 0.1304, 0.1471], ["O", 0.4198, 0.4285, 0.7402], ["Be", 0.3871, 0.6092, 0.5257], ["O", 0.8678, 0.6107, 0.3014], ["Be", 0.2636, 0.7311, 0.3404], ["Be", 0.0545, 0.3896, 0.065], ["Be", 0.2865, 0.1845, 0.5499], ["Be", 0.9817, 0.9051, 0.4882], ["O", 0.4736, 0.3795, 0.0712], ["O", 0.3527, 0.9994, 0.1751], ["O", 0.9119, 0.8494, 0.358], ["Be", 0.8447, 0.1972, 0.4187], ["O", 0.5009, 0.6607, 0.5867], ["O", 0.1152, 0.2587, 0.0627], ["Zr", 0.8774, 0.5486, 0.6397], ["Be", 0.349, 0.8784, 0.2509], ["Be", 0.312, 0.8454, 0.763], ["O", 0.0234, 0.9398, 0.7503], ["Be", 0.4742, 0.9039, 0.9082], ["Be", 0.7638, 0.7587, 0.0531], ["Be", 0.0631, 0.5892, 0.9577], ["O", 0.1791, 0.0618, 0.0374], ["Be", 0.0203, 0.1176, 0.3658], ["O", 0.54, 0.5899, 0.8731], ["Be", 0.363, 0.9665, 0.5782], ["O", 0.2875, 0.0498, 0.4939], ["Be", 0.7965, 0.8477, 0.4538], ["Zr", 0.5609, 0.1868, 0.5031], ["Be", 0.9242, 0.7366, 0.2581], ["Be", 0.1091, 0.8538, 0.6942], ["Be", 0.7711, 0.7841, 0.6343], ["O", 0.4418, 0.7992, 0.7858], ["O", 0.7042, 0.6511, 0.1001], ["O", 0.185, 0.3868, 0.7467], ["Be", 0.4812, 0.7111, 0.8877], ["Be", 0.5745, 0.9675, 0.3116], ["O", 0.181, 0.6611, 0.9864], ["O", 0.7573, 0.2353, 0.8142], ["O", 0.9801, 0.0536, 0.1275], ["O", 0.6636, 0.4501, 0.7045], ["O", 0.3909, 0.6526, 0.3863], ["O", 0.4698, 0.2303, 0.8654], ["O", 0.3825, 0.0215, 0.9224], ["Be", 0.9009, 0.9719, 0.6884], ["Be", 0.3033, 0.0827, 0.7828], ["O", 0.8791, 0.0989, 0.3301], ["Be", 0.0615, 0.4197, 0.8095], ["Be", 0.4177, 0.726, 0.1138], ["Zr", 0.0471, 0.5186, 0.2727], ["O", 0.7724, 0.4897, 0.5018], ["Be", 0.0918, 0.7097, 0.5038], ["Be", 0.443, 0.5645, 0.2822], ["O", 0.1018, 0.4312, 0.4286], ["O", 0.6433, 0.6126, 0.3314], ["Be", 0.1444, 0.774, 0.9142], ["O", 0.7634, 0.8134, 0.927], ["Be", 0.0269, 0.1434, 0.5628], ["O", 0.1714, 0.148, 0.8108], ["O", 0.0513, 0.6888, 0.1799], ["O", 0.8343, 0.6991, 0.729], ["O", 0.5419, 0.3728, 0.5135], ["O", 0.8267, 0.2481, 0.0521], ["O", 0.8647, 0.8959, 0.5743], ["O", 0.1731, 0.4471, 0.1646], ["O", 0.6655, 0.9104, 0.4249], ["Be", 0.6483, 0.9797, 0.7367], ["O", 0.9435, 0.4274, 0.7368], ["Be", 0.181, 0.7085, 0.117], ["Be", 0.055, 0.9913, 0.0138], ["O", 0.3433, 0.201, 0.6836], ["Be", 0.2921, 0.4599, 0.6923], ["Zr", 0.3253, 0.1175, 0.3102], ["O", 0.3262, 0.2564, 0.1949], ["O", 0.3653, 0.252, 0.4485], ["O", 0.7184, 0.4449, 0.1636], ["O", 0.9733, 0.2336, 0.4573], ["Be", 0.2142, 0.3186, 0.1435], ["Be", 0.8256, 0.3628, 0.1296], ["Be", 0.0393, 0.0735, 0.788], ["Be", 0.4308, 0.3724, 0.4297]]}, "run_times": ["r²SCAN and HSE06 on the channel's crystal in our DFT code (4 atoms): 11 s on 16 vCPUs (Intel Xeon).", "melt, quench and vibrations of the glass with PET-MAD, 6 runs (141 atoms): 2,813 to 4,764 s each on 4 vCPUs (AMD EPYC).", "r²SCAN relaxation of the glass in our DFT code, 6 runs (141 atoms): 96 to 371 s each on 16 vCPUs (AMD EPYC, Intel Xeon).", "levels of the glass in our DFT code, once with HSE06 and twice with dielectric-dependent PBE0, 6 runs (141 atoms): 132 to 295 s each on 16 vCPUs (AMD EPYC, Intel Xeon).", "melt and quench of the insulator on the channel with PET-MAD, 10 runs (324 atoms): 792 to 4,879 s each on 16 vCPUs (AMD EPYC, Intel Xeon).", "r²SCAN relaxation of the stack in our DFT code, 10 runs (414 atoms): 320 to 986 s each on 16 vCPUs (AMD EPYC, Intel Xeon)."]}